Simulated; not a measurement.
{"series": "Loss of H from GeHZ3 as a radical, in the gas", "what_changes": "the ligand Z, which stays", "about": "These values are gathered from the members' own records, and the series may have further members that aren't given here. A pair of members is compared in the methods that have both. The methods disagree on it if two put it in opposite orders, each by more than any stated margin, and it's otherwise too close to tell if one is within that margin. Signs are counted likewise. A percentage is null where the mean size is within the margin. Agreement between methods doesn't show that they're right.", "quantities": [{"quantity": "the reaction's enthalpy at 298 K, in kJ/mol", "methods_and_checks": ["Single points, in Gaussian bases, on PBE0-D3(BJ) structures, with shared vibrational and spin–orbit terms. CCSD(T) is in a triple-zeta basis, with MP2's correction to quadruple zeta. A member may never have been made. The check that follows covers only the members that are marked as within it. On 36 measured main-group bond enthalpies (nearly all to H, halogens or alkyls, and none of them to Ga or In), ωB97M-V is off by a mean of 10 kJ/mol (3.1%), and passes the marks that were set beforehand."], "members": [{"member": "GeH4 (Z = H)", "note": "It's within the check.", "ωB97M-V": 350.8, "PBE0-D3(BJ)": 341.4, "r²SCAN-D4": 343.3, "ωB97M(2)": 356.0, "CCSD(T)": 356.4}, {"member": "GeHMe3 (Z = Me)", "note": "It's within the check.", "ωB97M-V": 356.3, "PBE0-D3(BJ)": 344.9, "r²SCAN-D4": 346.6, "ωB97M(2)": 361.1, "CCSD(T)": 362.3}, {"member": "GeHEt3 (Z = Et)", "note": "It's within the check.", "ωB97M-V": 355.5, "PBE0-D3(BJ)": 343.3, "r²SCAN-D4": 344.6, "ωB97M(2)": 359.4, "CCSD(T)": 360.3}, {"member": "GeHF3 (Z = F)", "note": "It's within the check.", "ωB97M-V": 353.2, "PBE0-D3(BJ)": 343.8, "r²SCAN-D4": 343.3, "ωB97M(2)": 359.7, "CCSD(T)": 369.8}, {"member": "GeHBr3 (Z = Br)", "note": "It's within the check.", "ωB97M-V": 310.8, "PBE0-D3(BJ)": 297.6, "r²SCAN-D4": 296.2, "ωB97M(2)": 319.3, "CCSD(T)": 322.5}, {"member": "GeHI3 (Z = I)", "note": "It's within the check.", "ωB97M-V": 291.7, "PBE0-D3(BJ)": 276.5, "r²SCAN-D4": 274.1, "ωB97M(2)": 299.1, "CCSD(T)": 299.7}, {"member": "GeH(NMe2)3 (Z = NMe2, dimethylamido)", "note": "It's within the check.", "ωB97M-V": 335.5, "PBE0-D3(BJ)": 318.6, "r²SCAN-D4": 308.3, "ωB97M(2)": 338.5, "CCSD(T)": 341.4}], "agreement": {"margin": 4.0, "all methods": {"on_each_member's_sign": {"agree": 7, "disagree": 0}, "on_each_pair's_order": {"agree": 15, "disagree": 0, "too_close_to_tell": 6}}, "PBE0-D3(BJ) against ωB97M-V": {"on_each_member's_sign": {"agree": 7, "disagree": 0}, "on_each_pair's_order": {"agree": 15, "disagree": 0, "too_close_to_tell": 6}, "mean_difference": -12.5, "mean_absolute_difference_as_percent_of_the_mean_size": 3.7, "mean_absolute_difference_in_changes_between_members_as_percent_of_their_mean_size": 11.9}, "r²SCAN-D4 against ωB97M-V": {"on_each_member's_sign": {"agree": 7, "disagree": 0}, "on_each_pair's_order": {"agree": 15, "disagree": 0, "too_close_to_tell": 6}, "mean_difference": -13.9, "mean_absolute_difference_as_percent_of_the_mean_size": 4.1, "mean_absolute_difference_in_changes_between_members_as_percent_of_their_mean_size": 26.5}, "ωB97M(2) against ωB97M-V": {"on_each_member's_sign": {"agree": 7, "disagree": 0}, "on_each_pair's_order": {"agree": 16, "disagree": 0, "too_close_to_tell": 5}, "mean_difference": 5.61, "mean_absolute_difference_as_percent_of_the_mean_size": 1.7, "mean_absolute_difference_in_changes_between_members_as_percent_of_their_mean_size": 8.4}, "CCSD(T) against ωB97M-V": {"on_each_member's_sign": {"agree": 7, "disagree": 0}, "on_each_pair's_order": {"agree": 16, "disagree": 0, "too_close_to_tell": 5}, "mean_difference": 8.37, "mean_absolute_difference_as_percent_of_the_mean_size": 2.5, "mean_absolute_difference_in_changes_between_members_as_percent_of_their_mean_size": 16.5}}}, {"quantity": "the length of the bond that breaks, in Å", "methods_and_checks": ["Relaxed in PBE0-D3(BJ), in the DFT code. On 33 measured gas-phase bond lengths, PBE0-D3(BJ) is off by a mean of 0.009 Å (0.5%), and passes the marks that were set beforehand."], "members": [{"member": "GeH4 (Z = H)", "PBE0-D3(BJ)": 1.525}, {"member": "GeHMe3 (Z = Me)", "PBE0-D3(BJ)": 1.539}, {"member": "GeHEt3 (Z = Et)", "PBE0-D3(BJ)": 1.543}, {"member": "GeHF3 (Z = F)", "PBE0-D3(BJ)": 1.507}, {"member": "GeHBr3 (Z = Br)", "PBE0-D3(BJ)": 1.52}, {"member": "GeHI3 (Z = I)", "PBE0-D3(BJ)": 1.524}, {"member": "GeH(NMe2)3 (Z = NMe2, dimethylamido)", "PBE0-D3(BJ)": 1.536}]}]}